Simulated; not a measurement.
{"formula": "NbW2Mo3", "space_group": "Cmmm", "property": "optical response and colour of a metal", "method": {"name": "r²SCAN", "program": "dft", "known_error": "In our tests on 21 metals, its reflectance near 633 nm missed the measured one by 4 percentage points in the median, but by 19 to 28 in copper, TiN and AuAl₂, and in an earlier test by 38 in VN."}, "notes": ["The spectrum is that of independent particles, without local fields or spin–orbit coupling. The free electrons' damping isn't calculated, but taken as 0.1 eV. The transitions between bands are smeared by 0.1 eV, and their lifetimes, which would smooth peaks and dips, are left out.", "A reflectance is a flat surface's at normal incidence, and the colour is that of its mirror reflection in daylight. They and ε are means over polarisations. The film is free-standing and has that mean ε, and the sunlight is AM1.5G. The sphere is far smaller than the wavelength, and a value for a range is a mean over photon energy.", "The lowest plasmon is taken as the first energy at which ε₁ rises through zero with an ε₂ under 2, or under 5 if that zero is sharp. The strongest peak of energy loss can lie far higher. Over 8 eV ε₁ often grazes zero, so the plasmon can be many eV wide, and another zero could have counted. Its energy hasn't been tested against measurement."], "values": {"unscreened_plasma_energy_of_free_electrons_eV": 7.23, "least_unscreened_plasma_energy_over_polarisations_eV": 7.02, "polarisation_of_plasmon_and_onset": "none, as they are those of the mean ε", "lowest_plasmon_eV": 10.82, "interband_onset_eV": null, "reflectance_percent": {"450 nm": 59, "550 nm": 58, "633 nm": 60, "650 nm": 60}, "permittivity_at_633_nm": {"ε1": -0.5, "ε2": 29}, "interband_ε2": {"0.5 eV": 38, "0.75 eV": 24, "1 eV": 28, "1.25 eV": 31, "1.5 eV": 32, "2 eV": 28, "3 eV": 21, "5 eV": 24}, "plasmonic_quality_−ε1/ε2_at_633_nm": 0.02, "colour_CIELAB": {"L*": 81, "a*": 2, "b*": 0, "C*": 2}, "sunlight_absorbed_by_an_opaque_piece_percent": 35, "daylight_through_a_10_nm_film_percent": 15, "width_of_hyperbolic_range_eV": 0.0, "absorption_of_a_small_sphere_in_water_um2_per_um3": {"400 to 700 nm": 10, "700 to 1350 nm": 4.2}, "mean_interband_ε2_from_800_to_2500_nm": 29}, "structure": {"cell": {"a": 4.509, "b": 9.538, "c": 4.481}, "sites": [["Nb", "2a", 0, 0, 0], ["W", "4i", 0, 0.3315, 0], ["Mo", "2c", 0.5, 0, 0.5], ["Mo", "4j", 0, 0.168, 0.5]], "relaxed_in": "r²SCAN", "starting_structure": "a calculated one from the Alexandria database"}, "ground_state": {"method": "r²SCAN", "program": "dft", "energy_above_hull_meV_per_atom": 23, "magnetic_order": "none"}, "notes_on_the_results": {"notes": ["The free electrons' plasma energy is 7.23 eV (7.4 along a, 7.2 along b and 7.0 along c). The mean ε₁ first rises through zero at 2.09 eV, but with an ε₂ of 28 that is too damped to count as a plasmon. The lowest zero that is sharp, or has little loss, is the plasmon at 10.82 eV.", "Up to 8 eV, the mean ε₂ of the transitions between bands has local peaks of 32 at 1.4 eV and 24 at 4.9 eV. It is already over 1 at 0.3 eV, the lowest energy that is looked at, so no onset is given. A clear window, in which it stays under 1 just above the plasmon, is looked for only where the plasmon lies under 5 eV.", "At 633 nm, by axis, ε is −0.99 + 27i along a, 0.12 + 30i along b and −0.63 + 29i along c.", "The absorption of a small sphere of it in water has no strong, clear peak between 0.5 and 5 eV, but rises to 22 μm² per μm³ by 5 eV. The sphere's plasmon needs ε₁ near −3.5 and a small ε₂.", "From 1.88 eV to 2.16 eV, ε₁ is negative for one polarisation and positive for another, and that is the widest of several such stretches. But to count as hyperbolic it has to be larger in size than ε₂ in both, and no such range is 0.05 eV wide. Within that stretch it comes nearest at 2.09 eV, where ε is 0.38 + 26i along a, 0.00 + 29i along b and −0.40 + 28i along c."]}, "run_times": {"this_property": ["r²SCAN single point with independent-particle optics (6 atoms, 640 k-points, 320-point k-mesh for the optics, 104 bands, k·p interpolation between the k-points): 84 s on 4 vCPUs (AMD EPYC)."]}}